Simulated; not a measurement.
{"formula": "NiMnAsO6", "space_group": "P-31c", "property": "plasma frequency and Fermi velocity", "method": {"name": "r²SCAN+U (U = 2.4 eV on Ni and 1.7 eV on Mn)", "program": "The DFT code and BoltzTraP2 26.3.1", "known_error": "In our tests on 28 metals, its plasma frequencies missed the measured ones by 13% in the median and were mostly too high, most of all in the magnets Fe and FeSn, at 1.7 and 2.6 times the measured."}, "notes": ["BoltzTraP2 interpolated the bands from 2880 irreducible k-points. The sums over the Fermi surface are at 300 K, without spin–orbit coupling. The plasma frequency is Drude's, unscreened. All electrons are taken to have one mean free path λ, which isn't calculated. Correlations that make electrons heavier are left out.", "These figures depend on the U, and this method can leave a real Mott insulator metallic.", "These are the figures of the magnetic order that is given, and can change much with that order.", "The remaining notes are on the crystal's structure and ground state.", "r²SCAN+U can choose the wrong magnetic order, or give one to a crystal that really has none."], "caution": "The crystal's structure or ground state is in some doubt; see the notes after the results.", "structure": {"cell": {"a": 4.833, "c": 8.554}, "sites": [["Ni", "2b", 0, 0, 0], ["Mn", "2c", "1/3", "2/3", 0.25], ["As", "2d", "2/3", "1/3", 0.25], ["O", "12i", 0.0089, 0.3595, 0.6334]], "relaxed_in": "r²SCAN+U (U = 2.4 eV on Ni and 1.7 eV on Mn)", "starting_structure": "a calculated one from the Alexandria database"}, "values": {"plasma_frequency_eV": 1.62, "rms_fermi_velocity_1e5_m_per_s": 1.6, "resistivity_times_mean_free_path_1e-16_ohm_m2": 32.2, "lowest_plasma_frequency_eV": 1.33, "highest_plasma_frequency_eV": 2.09, "resistivity_times_mean_free_path_along_best_axis_1e-16_ohm_m2": 20.6, "resistivity_times_mean_free_path_along_worst_axis_1e-16_ohm_m2": 44.8, "spin_polarisation_of_current_percent": 100}, "ground_state": {"method": "r²SCAN+U", "program": "dft", "energy_above_hull_meV_per_atom": 84, "magnetic_order": "ferrimagnetic"}, "notes_on_the_results": {"notes": ["The plasma frequency is 1.33 eV in the ab plane and 2.09 along c, with a root mean square of 1.62.", "The resistivity times λ is 44.8 × 10⁻¹⁶ Ω m² in the ab plane and 20.6 along c, with a harmonic mean of 32.2.", "The mean plasma frequency is 0.00 eV for the spin of the positive moments and 1.62 eV for the spin of the negative moments, which add in squares. In these sums the two spins have 0.00 and 0.38 states per eV and atom. With one relaxation time, the current's spin polarisation is 100%, in favour of the spin of the negative moments.", "The remaining notes are on the crystal's structure and ground state.", "The Mn ions lie on a symmetry axis and, by a rough count from the net moment, may have their d level partly filled. Uniform strains that split it led to no clearly lower state, but no run started from a Jahn–Teller distortion that alternates from ion to ion. So r²SCAN+U could have missed a gap that needs such a distortion, or an order of the orbitals or charges.", "The crystal comes out as a metal with its U, which suits insulators: a U favours moments, and an order of charges or orbitals that would open a gap can be missed."]}, "run_times": {"this_property": ["r²SCAN+U single point with band energies, 15 runs (18 atoms, 600 k-points, spin-polarised): from 27 s (bands at 72 k-points) to 55 s (bands at 320 k-points) on 16 vCPUs (AMD EPYC), summing to 10 min.", "BoltzTraP2, band interpolation and Boltzmann transport, 5 runs (18 atoms, 8 bands): from 7 s (72 irreducible k-points) to 99 s (2,880 irreducible k-points) on 4 vCPUs (Intel Xeon), summing to 2.2 min.", "Together these used 2.8 vCPU-hours."]}}